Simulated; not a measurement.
{"formula": "PrNi2Si2", "space_group": "I4/mmm", "property": "Bader charges", "method": {"name": "r²SCAN, with Bader's analysis of the density", "program": "our DFT code", "known_error": "In our tests on ten compounds of lanthanides with 4f in the core, our DFT code's charge on the lanthanide was 0.03 to 0.08 e higher than VASP's, and no other element's differed by more."}, "notes": ["A Bader charge is not an oxidation state: in a salt it's usually smaller, and in an alloy it also counts how the atoms share the space.", "Our own script averages the atoms' charges, and gives any maximum of the density on a bond between two like atoms of a non-metal or metalloid to those atoms.", "Electrons between the atoms, as in an electride, count as an atom's unless the density has a maximum there.", "The remaining notes are on the crystal's structure and ground state.", "Pr is calculated as trivalent, with its 4f electrons held in the core, so their moment and levels are left out. Its PAW file is pslibrary's, regenerated with an added f projector that was set by agreement with VASP."], "structure": {"cell": {"a": 4.053, "c": 9.642}, "sites": [["Pr", "2a", 0, 0, 0], ["Ni", "4d", 0, 0.5, 0.25], ["Si", "4e", 0, 0, 0.3669]], "relaxed_in": "r²SCAN", "starting_structure": "a measured one from the Crystallography Open Database"}, "values": {"mean_charges_e": {"Pr": 1.56, "Ni": -0.53, "Si": -0.25}, "mean_basin_volumes_Å3": {"Pr": 18.6, "Ni": 14.0, "Si": 16.3}}, "ground_state": {"method": "r²SCAN", "program": "our DFT code", "energy_above_hull_meV_per_atom": 0, "magnetic_order_without_4f_moments": "none"}, "run_times": {"this_property": ["Our DFT code, r²SCAN single point with Bader charges (5 atoms, 1,125 k-points): 16 s on 4 vCPUs (AMD EPYC)."]}}